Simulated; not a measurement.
{"formula": "Rb2N2Te", "space_group": "C2/c", "property": "orbital make-up of the electronic states", "method": {"name": "r²SCAN+rVV10, with Löwdin's projections of the states", "program": "our DFT code", "known_error": "In our tests on 61 crystals, our DFT code and VASP agreed within 0.05 eV on a centre and 1 point on a share nine times in ten, but another choice of orbitals often changes a share by 10 to 60% of itself, and typically moves a centre by 0.1 eV, or by 0.3 for an early metal's d and 0.7 for a metal's p."}, "notes": ["Our DFT code projects the states on free atoms' orbitals, made orthogonal by Löwdin's method, and our own script averages over energy, so counts and shares are approximate.", "A shell's centre is the mean energy of the middle 80% of its filled states, over all its element's atoms, and its marks are the means around their 10% and 90% points. Its count includes its share of the bonds, so a formally empty shell has one too.", "What a shell has below the lowest energy that is counted, as in the 2s bands of N, O and F, is left out, so its count can be short.", "Energies are from the valence-band top, and states are counted down to −12 eV, or −17 for Rb 4p and Te 5s. A shell may have gaps between its marks, so its centre is a mean and needn't be a level. Weight in a distant band can pull a mark far out, and the centre too.", "The shares of the highest filled and the lowest empty state are means over any states that are degenerate with them. Those within 0.3 eV can differ, since a flatter band nearby can outweigh that state.", "The rest of the states lies in shells that aren't named, such as most elements' outer s, or in no orbital, as between the atoms. Most metals' empty p shells aren't projected on, so their neighbours' counts and shares take in part of that weight.", "These states are calculated without spin–orbit coupling, which would split Rb 4p and Te 5p.", "The remaining notes are on the crystal's structure and ground state.", "The gap in r²SCAN+rVV10 is typically 20 to 30% too narrow, by our tests.", "With spin–orbit coupling a gap in r²SCAN+rVV10 is usually too narrow, so it needn't be nearer the real one than the gap without."], "structure": {"cell": {"a": 10.422, "b": 6.019, "c": 10.423, "beta": 109.5}, "sites": [["Rb", "8f", 0.1254, 0.2494, 0.1245], ["N", "8f", 0.2313, 0.1753, 0.5188], ["Te", "4e", 0, 0.7496, 0.25]], "relaxed_in": "r²SCAN+rVV10", "starting_structure": "a calculated one from the Alexandria database"}, "values": {"filled_shells": {"Rb 4p": {"electrons_per_atom": 6.0, "centre_eV": -10.94, "lower_mark_eV": -11.2, "upper_mark_eV": -10.6}, "N 2p": {"electrons_per_atom": 3.1, "centre_eV": -7.82, "lower_mark_eV": -9.8, "upper_mark_eV": -6.7}, "Te 5s": {"electrons_per_atom": 1.8, "centre_eV": -8.65, "lower_mark_eV": -9.2, "upper_mark_eV": -8.5}, "Te 5p": {"electrons_per_atom": 5.3, "centre_eV": -0.25, "lower_mark_eV": -0.5, "upper_mark_eV": -0.1}}, "shares_within_0.3_eV_of_the_valence_band_top_percent": {"Te 5p": 91, "N 2p": 3, "the rest": 6}, "shares_within_0.3_eV_of_the_conduction_band_bottom_percent": {"N 2p": 89, "Te 5p": 2, "the rest": 9}, "shares_of_the_highest_filled_state_percent": {"Te 5p": 97, "the rest": 3}, "shares_of_the_lowest_empty_state_percent": {"N 2p": 86, "Te 5p": 1, "the rest": 13}}, "ground_state": {"method": "r²SCAN+rVV10", "program": "our DFT code", "energy_above_hull_meV_per_atom": 0, "magnetic_order": "none"}, "notes_on_the_results": {"notes": ["The highest energy at which Rb 4p holds most of the states is −10.75 eV, and the next band begins 0.60 eV above that."]}, "run_times": {"this_property": ["Our DFT code, r²SCAN+rVV10 single point with density of states (10 atoms, 5×5×5 k-mesh, 11×11×11 k-mesh for the density of states): 59 s on 16 vCPUs (Intel Xeon)."]}}